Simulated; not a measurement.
{"formula": "Pd2SbTe", "space_group": "P-6m2", "property": "plasma frequency and Fermi velocity", "method": {"name": "r²SCAN", "program": "The DFT code and BoltzTraP2 26.3.1", "known_error": "In our tests on 28 metals, its plasma frequencies missed the measured ones by 13% in the median and were mostly too high, most of all in the magnets Fe and FeSn, at 1.7 and 2.6 times the measured."}, "notes": ["BoltzTraP2 interpolated the bands from 468 irreducible k-points. The sums over the Fermi surface are at 300 K, without spin–orbit coupling. The plasma frequency is Drude's, unscreened. All electrons are taken to have one mean free path λ, which isn't calculated. Correlations that make electrons heavier are left out."], "values": {"plasma_frequency_eV": 5.54, "rms_fermi_velocity_1e5_m_per_s": 7.14, "resistivity_times_mean_free_path_1e-16_ohm_m2": 12.2, "lowest_plasma_frequency_eV": 5.35, "highest_plasma_frequency_eV": 5.63, "resistivity_times_mean_free_path_along_best_axis_1e-16_ohm_m2": 12.0, "resistivity_times_mean_free_path_along_worst_axis_1e-16_ohm_m2": 12.8}, "structure": {"cell": {"a": 4.153, "c": 5.693}, "sites": [["Pd", "2g", 0, 0, 0.2437], ["Sb", "1c", "1/3", "2/3", 0], ["Te", "1f", "2/3", "1/3", 0.5]], "relaxed_in": "r²SCAN", "starting_structure": "a calculated one from the Materials Project"}, "ground_state": {"method": "r²SCAN", "program": "dft", "energy_above_hull_meV_per_atom": 7, "magnetic_order": "none"}, "notes_on_the_results": {"notes": ["The plasma frequency is 5.63 eV in the ab plane and 5.35 along c, with a root mean square of 5.54. On their own k-mesh, these sums have 0.49 states per eV and atom at the Fermi level.", "The resistivity times λ is 12.0 × 10⁻¹⁶ Ω m² in the ab plane and 12.8 along c, with a harmonic mean of 12.2."]}, "run_times": {"this_property": ["r²SCAN single point with band energies, 5 runs (4 atoms, 700 k-points): from 13 s (bands at 80 k-points) to 27 s (bands at 320 k-points) on 4 vCPUs (AMD EPYC), summing to 94 s.", "BoltzTraP2, band interpolation and Boltzmann transport, 3 runs (4 atoms, 6 bands): from 13 s (80 irreducible k-points) to 15 s (468 irreducible k-points) on 4 vCPUs (AMD EPYC), summing to 41 s.", "Together these used 9.0 vCPU-minutes."]}}